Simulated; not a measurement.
{"formula": "Nb3Fe8Ni", "space_group": "R3m", "property": "magnetic ground state among collinear orders", "method": {"name": "r²SCAN", "program": "dft", "known_error": "On metals of V to Ni other than oxides and halides in our tests, it told rightly whether a magnet has a net moment or is an antiferromagnet in 82 of 96, made strong magnets' net moments 14% too large on average, and gave moments to 13 of 22 that have no magnetic order. Its competing phases and elements may have used any of our builds. Put on one zero, their energies agreed within 0.13 meV per atom in nine of ten, but about one magnetic run in fifty ended in another state."}, "notes": ["The moments are spins alone, and a site's is that within a sphere whose radius is about 0.4 of its atom's shortest bond.", "A label such as Nb1 counts that element's sites, in the structure's order.", "Moments that are too large can reverse the polarisation's sign, as they do in iron.", "r²SCAN puts the magnetic metals Cr, Fe and Co too low in energy beside many of their compounds, so one that has been made can seem unstable, most of all where that element is among its competing phases.", "In our tests r²SCAN made most magnetic metals' net moments too large, a few by over half. A weak moment can be several times too large, and even a large one may not be real."], "caution": "Some of these results are doubtful; see the notes after them.", "values": {"magnetic_order": "ferrimagnetic", "kind_of_order_is_decided_in_this_method": true, "net_moment_μB_per_formula_unit": 16.38, "magnetisation_T": 1.22, "site_moments_μB": {"Nb1": -0.76, "Nb2": -0.46, "Nb3": -0.54, "Fe1": 2.33, "Fe2": 2.52, "Fe3": 2.37, "Fe4": 2.39, "Ni": 0.6}, "spin_polarisation_at_fermi_level_percent": -4, "list_of_orders": [{"order": "parallel spins on Fe1, Fe2, Fe3 and Fe4 with Nb1 and Nb3 opposed", "energy_meV_per_magnetic_atom": 0}, {"order": "spins opposed in none of the Fe1–Fe3 pairs at 2.38 Å, none of the Fe1–Fe4 pairs at 2.39 Å, all of the Fe2–Fe3 pairs at 2.42 Å and none of the Fe2–Fe4 pairs at 2.43 Å", "energy_meV_per_magnetic_atom": 26}, {"order": "spins opposed in none of the Fe1–Fe3 pairs at 2.38 Å, all of the Fe1–Fe4 pairs at 2.39 Å, none of the Fe2–Fe3 pairs at 2.42 Å and none of the Fe2–Fe4 pairs at 2.43 Å", "energy_meV_per_magnetic_atom": 29}, {"order": "spins opposed in all of the Fe1–Fe3 pairs at 2.38 Å, none of the Fe1–Fe4 pairs at 2.39 Å, none of the Fe2–Fe3 pairs at 2.42 Å and none of the Fe2–Fe4 pairs at 2.43 Å", "energy_meV_per_magnetic_atom": 57}]}, "structure": {"cell": {"a": 4.799, "c": 23.591}, "sites": [["Nb", "3a", 0, 0, 0], ["Nb", "3a", 0, 0, 0.1273], ["Nb", "3a", 0, 0, 0.509], ["Fe", "3a", 0, 0, 0.3156], ["Fe", "3a", 0, 0, 0.815], ["Fe", "9b", 0.1661, 0.8339, 0.3979], ["Fe", "9b", 0.1671, 0.8329, 0.8998], ["Ni", "3a", 0, 0, 0.6285]], "relaxed_in": "r²SCAN", "starting_structure": "a calculated one from the Alexandria database"}, "ground_state": {"method": "r²SCAN", "program": "dft", "energy_above_hull_meV_per_atom": 75}, "notes_on_the_results": {"notes": ["By their coarse meshes of k-points, the list's energies can be several meV off.", "The polarisation is averaged over about 0.1 eV, and is negative since it favours the minority spin.", "This is the lowest state found from 27 collinear starts. The list's distances and energies, per Fe or Ni atom, are from rougher runs with fewer k-points, on the structure relaxed from parallel spins. With the two compared states relaxed and with the full k-points, the best other state of short period whose large spins aren't parallel (spins opposed in none of the Fe1–Fe3 pairs at 2.38 Å, 1/3 of Fe1–Fe4 at 2.39 Å, 1/3 of Fe2–Fe3 at 2.42 Å and none of Fe2–Fe4 at 2.43 Å) lies 49 meV per Fe or Ni atom higher. An order that turns over less often, as with two layers up and two down, or unevenly, as with one spin in four, lies closer to parallel spins, at +23 meV per Fe or Ni atom with the full k-points, but isn't counted as the best other state. At least one more order whose period is longer than the shortest in its direction lies closer too, and isn't counted either. The list leaves out further states, from +31 up."]}}